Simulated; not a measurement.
{"formula": "Hf2TiNi3PdAs4", "space_group": "Pm", "property": "electric field gradients and quadrupole couplings", "method": {"name": "r²SCAN", "program": "our DFT code", "known_error": "In our tests on 74 crystals, 83 quadrupole couplings of various elements lay typically 10% from the measured ones, and within 25% four times in five, though small ones can be far off."}, "notes": ["The gradients are for atoms at rest. Vzz is the tensor's principal value of largest size. A coupling is the size of eQVzz/h, for the isotope's tabulated quadrupole moment Q (Stone, IAEA, INDC(NDS)-0833, 2021). A site's number counts its element's sites in the structure's order.", "Spin–orbit coupling is left out, which can move the gradients at and beside Hf. In our tests it moved some heavy elements' by next to nothing, and Bi's in Bi₂Se₃ by over half."], "caution": "Some of these results are doubtful; see the notes after them.", "values": {"sites": {"Hf1": {"Vzz_1e21_V_per_m2": -6.15, "asymmetry": 0.32, "isotope": "177Hf", "quadrupole_coupling_size_MHz": 501, "highest_NQR_line_MHz": 106}, "Hf2": {"Vzz_1e21_V_per_m2": 11.3, "asymmetry": 0.99, "isotope": "177Hf", "quadrupole_coupling_size_MHz": 923, "highest_NQR_line_MHz": 177}, "Ti": {"Vzz_1e21_V_per_m2": -1.82, "asymmetry": 0.58, "isotope": "49Ti", "quadrupole_coupling_size_MHz": 10.8, "highest_NQR_line_MHz": 2.24}, "Ni1": {"Vzz_1e21_V_per_m2": -1.44, "asymmetry": 0.08, "isotope": "61Ni", "quadrupole_coupling_size_MHz": 5.62, "highest_NQR_line_MHz": 2.82}, "Ni2": {"Vzz_1e21_V_per_m2": 3.94, "asymmetry": 0.46, "isotope": "61Ni", "quadrupole_coupling_size_MHz": 15.4, "highest_NQR_line_MHz": 7.98}, "Ni3": {"Vzz_1e21_V_per_m2": 1.57, "asymmetry": 0.23, "isotope": "61Ni", "quadrupole_coupling_size_MHz": 6.16, "highest_NQR_line_MHz": 3.11}, "Pd": {"Vzz_1e21_V_per_m2": null}, "As1": {"Vzz_1e21_V_per_m2": -14.5, "asymmetry": 0.81, "Vzz_axis": "towards a neighbouring Hf", "isotope": "75As", "quadrupole_coupling_size_MHz": 109, "highest_NQR_line_MHz": 60.4}, "As2": {"Vzz_1e21_V_per_m2": -4.13, "asymmetry": 0.45, "Vzz_axis": "along b", "isotope": "75As", "quadrupole_coupling_size_MHz": 31.1, "highest_NQR_line_MHz": 16.1}, "As3": {"Vzz_1e21_V_per_m2": 4.38, "asymmetry": 0.51, "Vzz_axis": "at 54° to its shortest bond (to Ni)", "isotope": "75As", "quadrupole_coupling_size_MHz": 33.0, "highest_NQR_line_MHz": 17.2}, "As4": {"Vzz_1e21_V_per_m2": 11.4, "asymmetry": 0.35, "Vzz_axis": "towards a neighbouring Ni", "isotope": "75As", "quadrupole_coupling_size_MHz": 85.7, "highest_NQR_line_MHz": 43.7}}}, "structure": {"cell": {"a": 6.321, "b": 3.78, "c": 7.342, "beta": 90.73}, "sites": [["Hf", "1a", 0, 0, 0], ["Hf", "1b", 0.4424, 0.5, 0.4997], ["Ti", "1a", 0.504, 0, 0.8653], ["Ni", "1a", 0.1227, 0, 0.6289], ["Ni", "1b", 0.3236, 0.5, 0.1245], ["Ni", "1b", 0.8347, 0.5, 0.7386], ["Pd", "1a", 0.5986, 0, 0.2473], ["As", "1a", 0.1928, 0, 0.3137], ["As", "1a", 0.7445, 0, 0.5706], ["As", "1b", 0.217, 0.5, 0.8099], ["As", "1b", 0.7095, 0.5, 0.0446]], "relaxed_in": "r²SCAN", "starting_structure": "a calculated one from the Open Quantum Materials Database"}, "ground_state": {"method": "r²SCAN", "program": "our DFT code", "energy_above_hull_meV_per_atom": 26, "magnetic_order": "none"}, "notes_on_the_results": {"notes": ["In 10²¹ V/m², Vzz comes out as −3.49 (asymmetry 0.31) at Pd. That isn't given as a value, since it's what is left of large parts that cancel, on which our codes have disagreed.", "By Löwdin's projections, As1's p orbital along the axis of Vzz holds 1.37 electrons, and the two across it 1.22 each on average; As3's p orbital along the axis of Vzz holds 1.31 electrons, and the two across it 1.32 each on average; As4's p orbital along the axis of Vzz holds 1.24 electrons, and the two across it 1.33 each on average. These counts move charge from anions to cations, so they compare only between sites with like neighbours, and to about 0.03 electron. In our tests an imbalance of under 0.2 electron followed the gradient poorly.", "The gradient at Ni1, Ni2 and Ni3 is less sure than the known error says. In our repeats of gradients over 0.3 × 10²¹ V/m² that passed our other checks, our DFT code's and VASP's sizes differed by over a quarter at 17 of 48 sites of Ni and 12 of 44 of Ir, against 4% of all others.", "At Hf1, Hf2, Ti, Ni1, Ni2 and Ni3, a coarser mesh of k-points may change the gradient by up to a quarter, or by 0.04 × 10²¹ V/m² where it is small.", "Where the asymmetry is near 1, Vzz's sign and axis say little."]}, "run_times": {"this_property": ["Our DFT code, r²SCAN single point with electric field gradients, 2 runs (11 atoms): 38 s (1,008 k-points) and 53 s (480 k-points) on 16 vCPUs.", "Our DFT code, r²SCAN single point (11 atoms, 480 k-points): 33 s on 16 vCPUs (AMD EPYC).", "Together these used 33 vCPU-minutes."]}}